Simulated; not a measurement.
{"formula": "K6InTe4Cl", "space_group": "P6_3mc", "property": "effective masses", "method": {"name": "r²SCAN+rVV10 without spin–orbit coupling or phonons, as the bare bands' conductivity masses, averaged over each edge's carriers at 300 K", "program": "The DFT code and BoltzTraP2 26.3.1", "known_error": "In our tests against HSE06 with spin–orbit coupling, r²SCAN's mean masses were 8% off for the electrons of 12 semiconductors and 13% off for the holes of nine, which were mostly too light."}, "notes": ["A carrier's mass is the harmonic mean over directions.", "The distance to the next band is the least at one k-point, among the states within 0.1 eV of the edge.", "Spin–orbit coupling on its heavy atoms can change the masses markedly.", "The remaining notes are on the crystal's structure and ground state.", "The gap in r²SCAN+rVV10 is typically 20 to 30% too narrow, by our tests.", "With spin–orbit coupling a gap in r²SCAN+rVV10 is usually too narrow, so it needn't be nearer the real one than the gap without."], "caution": "The crystal's structure or ground state is in some doubt; see the notes after the results.", "structure": {"cell": {"a": 11.31, "c": 7.908}, "sites": [["K", "6c", 0.1244, 0.8756, 0], ["K", "6c", 0.4805, 0.5195, 0.2989], ["In", "2b", "1/3", "2/3", 0.6824], ["Te", "2b", "1/3", "2/3", 0.0361], ["Te", "6c", 0.1979, 0.8021, 0.5752], ["Cl", "2a", 0, 0, 0.2571]], "relaxed_in": "r²SCAN+rVV10", "starting_structure": "a measured one from the Crystallography Open Database"}, "values": {"electron_mass_mₑ": 0.4, "electron_masses_by_direction_mₑ": {"in the ab plane": 0.38, "along c": 0.43}, "electron_density_of_states_mass_mₑ": 0.37, "effective_density_of_conduction_states_at_300_K_per_cm3": 5.6e+18, "conduction_bottom_at": "Γ", "distance_to_the_next_conduction_band_eV": 0.34, "hole_mass_mₑ": 1.3, "hole_masses_by_direction_mₑ": {"in the ab plane": 3.0, "along c": 0.59}, "hole_density_of_states_mass_mₑ": 1.5, "effective_density_of_valence_states_at_300_K_per_cm3": 4.8e+19, "valence_top_at": "Γ", "distance_to_the_next_valence_band_eV": 0.12}, "ground_state": {"method": "r²SCAN+rVV10", "program": "dft", "energy_above_hull_meV_per_atom": 0, "magnetic_order": "none"}, "notes_on_the_results": {"notes": ["The remaining notes are on the crystal's structure and ground state.", "The ground state's band edges weren't searched for again with spin–orbit coupling, so its gap with that may be too wide."]}, "run_times": {"this_property": ["r²SCAN+rVV10 single point with band energies, 5 runs (24 atoms, 12 k-points): from 17 s (bands at 16 k-points) to 3.1 min (bands at 320 k-points) on 16 vCPUs, summing to 7.1 min.", "BoltzTraP2, band interpolation and Boltzmann transport (24 atoms, 10 bands, 98 irreducible k-points): 3 s on 4 vCPUs (AMD EPYC).", "Together these used 1.9 vCPU-hours."]}}